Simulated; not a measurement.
{"film": "amorphous In–Ga–Zn oxide (In:Ga:Zn = 1:2:1)", "defect": "an oxygen vacancy", "method": "Plane-wave PAW DFT in VASP 6.6.1, with the potentials In_d, Ga_d_GW, Zn, O and H, at 450 eV, in a periodic amorphous cell of about 72 metal atoms, made self-consistent at the one k-point (¼, ¼, ¼). Each run begins with a rough one in PBEsol, which in a charged cell gives a BRMIX warning, as it starts from neutral atoms. Every run is a single point at a structure that r²SCAN relaxed in our DFT code, in a cell that a learned potential had quenched. A defect's structure is a minimum from a search about one site. It needn't be the lowest there, nor its charge the stable one. The cell has one defect for about 100 O, and a uniform background cancels any charge. Its O are matched to the perfect film's by the least movement, which also names any vacant site, and a distance from the defect is from the nearest of that site and its H. r²SCAN and LAK are meta-GGAs, and HSE06 is a screened hybrid. A shift is a core electron's binding energy, as XPS sees it, less its element's mean in the perfect cell. An initial-state shift has no hole, and is that of the depth of r²SCAN's 1s level, for the metals too. A shift with the hole comes from the cost in total energy of taking an electron from one atom's O 1s, In 3d, Ga 2p or Zn 2p shell and out of the cell, while the valence electrons relax, without spin, and the atoms and the other core electrons are held. That cost less the 1s level's depth is set against its mean over eight O, or two atoms of that metal, drawn at random from the perfect cell, and the difference is added to the initial-state shift. A defect's cell is aligned with the perfect one on the levels of the half of the atoms that lie furthest from the defect. The atoms described are any hydroxyl's O, the nearest metal to any H on metal and, where electrons are trapped, the nearby metal or pair of metals whose spheres gain most s electrons in r²SCAN. Beside an H, those must also match the metals that hold the electrons in our DFT code. If that leaves no O or no metal, the most changed one is added, which is that within 4 Å whose 1s level the defect moves most, up or down. In, Ga and Zn count as bonded to O within 2.65, 2.35 and 2.5 Å, and to H within 2.45, 2.2 and 2.25, and H to O within 1.3.", "film's_making": "The film is modelled by 8 cubic, periodic and stoichiometric cells of 171 atoms, with no surface and no hydrogen of their own. A learned potential cooled each from a melt, at 10 K/ps from 1,900 to 700 K, at no pressure. r²SCAN relaxed the cells to zero pressure, though a cube keeps a shear stress of about 1 GPa, and aged them: it put a vacancy (neutral, and +2) or a proton at each O, or a hydride beside each metal atom, relaxed, undid that and relaxed again, and kept any form that was over 0.04 eV lower with no O–O or metal–metal bond. A wider search can still find lower ones. A sputtered or ALD film isn't made so, and its structure may differ.", "known_errors": "An initial-state shift can have the wrong sign beside a defect: in our first 450 or so defects, r²SCAN's hole added 0.4 to 1.0 eV at a hydroxyl, and took 0.3 to 1.0 eV from a metal with trapped electrons, 0.2 ± 0.1 from a hydride's metal and 0.1 ± 0.2 from an O beside a vacancy. Beside a charged defect that was alone, with no free carriers, the shifts would be roughly 0.2 eV higher for each positive charge and lower for each negative one, which can be 100% of them, and that isn't added. The few drawn atoms leave the zero of the shifts with a hole unsure by about 0.04 eV, or 8% of a shift of 0.5 eV. In five defects' cells, a cutoff of 600 eV or four k-points moved r²SCAN's shifts by at most 0.01 eV, or 2% of their mean size. Between gases, such shifts were within about 5% of those of PySCF with all electrons, though each metal had only two or three gases. No larger cell was tried, and no second code has repeated a film.", "lab_check": "Against hydroxyls' measured O 1s shifts in eight crystalline hydroxides and oxyhydroxides, r²SCAN's were 14% (0.16 eV) off on average, mostly too small, which passes our bar of 25%. LAK's and HSE06's were 12% off. In amorphous InGaZnO₄, ZnGa₂O₄ and ZnAl₂O₄, seven separations of O 1s from a metal's line, less the same in that metal's own oxide, were 92% (0.23 eV) off in r²SCAN, which misses that bar, though the sources themselves scatter by 0.1 to 0.3 eV. The shifts of metal–metal bonds in GaSe and InSe had the right sign and were 33% too small, but are too few for a test. No shift at a vacancy or a hydride was checked.", "series": "XPS shifts: oxygen vacancies in amorphous In–Ga–Zn oxide (In:Ga:Zn = 1:2:1)", "cell": {"name": "cell 8, site 122", "atoms_with_no_defect": "In18 Ga36 Zn18 O99", "side_Å": 12.93, "film's_density_g/cm³": 5.66}, "charge": "+2", "metals_about_the_vacant_site_in_the_perfect_film": "InGa2", "atoms_within_4_Å_of_the_defect_or_described_below,_by_their_numbers_in_this_cell,_xyz_in_Å": "the vacant site: 0.00 0.00 0.00; O 150: -1.61 -0.55 -1.04; Ga 29: 1.60 1.29 -0.50; Ga 34: -0.88 -2.12 -0.49; O 95: 1.23 2.08 1.16; O 115: 1.85 -0.02 -1.96; O 149: -2.37 0.38 1.51; O 106: 0.64 -2.95 0.10; O 118: 0.95 2.64 -1.51; In 12: -3.15 0.71 -0.33; O 155: -0.15 0.81 3.16; O 111: -1.58 -2.60 1.27; O 160: -2.08 2.36 -1.17; In 16: -1.50 2.10 2.27; Ga 26: 1.56 1.36 2.86; Ga 22: -0.65 2.57 -2.40; Ga 32: -2.56 -1.30 2.23; O 158: 3.45 1.23 -0.40; O 125: -0.40 1.10 -3.52; O 102: -1.31 -2.74 -2.16; Ga 27: 1.05 -0.01 -3.63; Ga 28: -2.59 -1.19 -2.58", "about_this_form": ["This form is a minimum in r²SCAN, but not in HSE06. Relaxing it in HSE06 in our DFT code led to another structure, with a move of 0.5 Å. All values here, HSE06's included, are at r²SCAN's structure.", "The film doesn't go back once this defect is undone, so its changes include a lasting rearrangement."], "atoms": [{"line": "O 1s of atom 111", "is": "the most changed O within 4 Å", "neighbours_(and_how_many_O_each_metal_has)": "Ga at 1.89 Å (4 O), Ga at 1.94 Å (5 O), Ga at 1.95 Å (4 O)", "from_the_defect_Å": 3.29, "in_the_perfect_film": "Ga at 1.85 Å (4 O), Ga at 1.90 Å (5 O), Ga at 2.05 Å (5 O)", "moved_from_there_Å": 0.39, "initial-state_shift_in_r²SCAN_eV": 0.78, "of_which_the_change_from_the_perfect_film_eV": 0.82, "shift_with_the_hole_eV": {"r²SCAN": 0.85, "LAK": 0.89, "HSE06": 0.89}}, {"line": "Ga 2p of atom 29", "is": "the most changed metal within 4 Å", "neighbours": "O at 1.81, 1.86, 1.88 and 1.98 Å; nearest metal Ga at 2.78 Å", "from_the_defect_Å": 2.11, "in_the_perfect_film": "O at 1.83, 1.86, 1.88, 1.98 and 2.22 Å; nearest metal Ga at 2.80 Å", "moved_from_there_Å": 0.43, "initial-state_shift_in_r²SCAN_eV": 0.53, "of_which_the_change_from_the_perfect_film_eV": 0.58, "shift_with_the_hole_eV": {"r²SCAN": 0.48, "LAK": 0.45, "HSE06": 0.56}}], "other_atoms_within_4_Å": {"columns": "the atom (and its neighbours), its distance from the defect in Å, its initial-state shift in r²SCAN, and the change in that from the perfect film, in eV", "rows": ["O 150 (InGa2, was InGa2Zn) 2.00 -0.03 0.24", "Ga 34 (4 O, was 5 O) 2.35 0.32 0.39", "O 95 (Ga2Zn, was InGa2Zn) 2.68 0.41 0.27", "O 115 (Ga3) 2.70 0.40 0.34", "O 149 (In2Ga) 2.84 0.04 0.27", "O 106 (Ga3) 3.02 0.39 0.43", "O 118 (Ga2Zn) 3.19 -0.26 0.07", "In 12 (5 O) 3.24 -0.15 0.05", "O 155 (InGaZn) 3.27 -0.16 0.36", "O 160 (InGa2, was In2Ga2) 3.35 0.41 -0.26", "In 16 (4 O, was 6 O) 3.44 0.51 0.50", "Ga 26 (4 O) 3.52 -0.10 0.12", "Ga 22 (4 O) 3.57 -0.03 -0.28", "Ga 32 (4 O) 3.64 0.67 0.45", "O 158 (Ga2Zn) 3.68 0.13 0.05", "O 125 (InGa2) 3.71 0.22 -0.26", "O 102 (InGa2) 3.73 -0.35 -0.05", "Ga 27 (4 O) 3.78 0.15 -0.01", "Ga 28 (5 O) 3.84 -0.27 0.21"]}, "initial-state_shifts_in_r²SCAN_of_the_cell's_98_O": {"mean_change_from_the_perfect_film_of_the_12_within_4_Å_eV": 0.19, "greatest_eV": {"here": 0.99, "at_the_same_sites_in_the_perfect_film": 0.93}, "number_over_+0.8_eV": {"here": 2, "at_the_same_sites_in_the_perfect_film": 1}}, "rough_addition_to_the_shifts_beside_the_defect_if_it_were_alone,_with_no_background_or_free_carriers,_as_a_point_charge_in_the_film's_calculated_static_permittivity_eV": 0.42, "mean_seconds_for_one_hole_on_16_vCPUs,_with_the_last_two_starting_from_r²SCAN's_orbitals": {"the start in PBEsol": 283, "r²SCAN": 478, "LAK": 498, "HSE06": 2665}, "run_times": ["r²SCAN ground state, with core levels and field gradients, in VASP, 2 runs (170 to 171 atoms): 720 to 829 s each on 16 vCPUs (AMD EPYC, Intel Xeon).", "single points with a core hole in r²SCAN, then LAK, then HSE06, in VASP, 2 runs (170 atoms): 3,692 to 4,157 s each on 16 vCPUs (AMD EPYC, Intel Xeon).", "LAK ground state, with core levels and field gradients, in VASP (170 atoms): 785 s on 16 vCPUs (Intel Xeon).", "HSE06 ground state, with core levels and field gradients, in VASP (170 atoms): 4,194 s on 16 vCPUs (AMD EPYC)."]}